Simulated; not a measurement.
{"formula": "Ba2GdAmO6", "space_group": "Fm-3m", "property": "orbital make-up of the electronic states", "method": {"name": "r²SCAN, with Löwdin's projections of the states", "program": "our DFT code", "known_error": "In our tests on 61 crystals, our DFT code and VASP agreed within 0.05 eV on a centre and 1 point on a share nine times in ten, but another choice of orbitals often changes a share by 10 to 60% of itself, and typically moves a centre by 0.1 eV, or by 0.3 for an early metal's d and 0.7 for a metal's p."}, "notes": ["Our DFT code projects the states on free atoms' orbitals, made orthogonal by Löwdin's method, and our own script averages over energy, so counts and shares are approximate.", "A shell's centre is the mean energy of the middle 80% of its filled states, over all its element's atoms, and its marks are the means around their 10% and 90% points. Its count includes its share of the bonds, so a formally empty shell has one too.", "What a shell has below the lowest energy that is counted, as in the 2s bands of N, O and F, is left out, so its count can be short.", "r²SCAN puts Gd's filled 4f states about 3 eV too high, and its empty ones too low.", "Energies are from the valence-band top, and states are counted down to −12 eV, or −17 for Ba 5p. A shell may have gaps between its marks, so its centre is a mean and needn't be a level. Weight in a distant band can pull a mark far out, and the centre too.", "In reality the 5f states of Am are much changed by spin–orbit coupling and by correlation, which are left out, so their figures are only a rough guide.", "The shares of the highest filled and the lowest empty state are means over any states that are degenerate with them. Those within 0.3 eV can differ, since a flatter band nearby can outweigh that state.", "The rest of the states lies in shells that aren't named, such as most elements' outer s, or in no orbital, as between the atoms. Most metals' empty p shells aren't projected on, so their neighbours' counts and shares take in part of that weight.", "The empty d shell of Ba is projected on for the shares, and not for the counts.", "The d shells of Ba, Gd and Am are wide enough to take in part of the neighbours' states, so their weight in the filled states can be too high.", "These states are calculated without spin–orbit coupling, which would split Ba 5p and Gd 4f.", "The remaining notes are on the crystal's structure and ground state.", "Nearly all the compounds of Am from which the hull is built are copies of like elements' compounds, so a missing competing phase is likelier than usual.", "A partly filled 5f shell has several states in r²SCAN, and a calculation can end in one that is up to 0.1 eV per atom above the lowest, with another gap and another ranking of the magnetic orders. In our tests against measurement, r²SCAN bound trivalent americium too weakly, by about 0.8 eV for each Am atom, and tetravalent by 0.4. So it can make americium divalent where it really isn't.", "r²SCAN puts the filled 5f levels of americium too high and the empty ones too low, so the real gap may be much wider than r²SCAN's, as it was by 1.5 to 2 eV in our tests of three dioxides.", "With spin–orbit coupling a gap in r²SCAN is usually too narrow, so it needn't be nearer the real one than the gap without.", "r²SCAN can choose the wrong magnetic order, or give one to a crystal that really has none."], "caution": "The crystal's structure or ground state is in some doubt; see the notes after the results.", "values": {"filled_shells": {"Ba 5p": {"electrons_per_atom": 5.9, "centre_eV": -12.03, "lower_mark_eV": -12.2, "upper_mark_eV": -11.9}, "Gd 5d": {"electrons_per_atom": 1.3, "centre_eV": -3.03, "lower_mark_eV": -3.9, "upper_mark_eV": -1.7}, "Gd 4f": {"electrons_per_atom": 7.1, "centre_eV": -2.36, "lower_mark_eV": -3.0, "upper_mark_eV": -1.5}, "Am 6d": {"electrons_per_atom": 1.5, "centre_eV": -3.36, "lower_mark_eV": -3.9, "upper_mark_eV": -2.6}, "Am 5f": {"electrons_per_atom": 5.8, "centre_eV": -1.2, "lower_mark_eV": -2.9, "upper_mark_eV": -0.1}, "O 2p": {"electrons_per_atom": 4.9, "centre_eV": -2.4, "lower_mark_eV": -3.7, "upper_mark_eV": -1.1}}, "shares_within_0.3_eV_of_the_valence_band_top_percent": {"Am 5f": 74, "O 2p": 21, "Ba 5d": 2, "Gd 5d": 1, "Gd 4f": 1, "the rest": 2}, "shares_within_0.3_eV_of_the_conduction_band_bottom_percent": {"Am 5f": 59, "O 2p": 31, "Gd 5d": 2, "Gd 4f": 1, "the rest": 6}, "shares_of_the_highest_filled_state_percent": {"Am 5f": 59, "O 2p": 39, "the rest": 2}, "shares_of_the_lowest_empty_state_percent": {"Am 5f": 60, "O 2p": 31, "Gd 5d": 2, "Gd 4f": 1, "the rest": 7}}, "structure": {"cell": {"a": 8.731}, "sites": [["Ba", "8c", 0.25, 0.25, 0.25], ["Gd", "4a", 0, 0, 0], ["Am", "4b", 0.5, 0.5, 0.5], ["O", "24e", 0.2575, 0, 0]], "relaxed_in": "r²SCAN", "starting_structure": "a guess, made by putting other elements into another crystal's structure, with its cell estimated from like compounds, by learned potentials and a fit to DFT's volumes"}, "ground_state": {"method": "r²SCAN", "program": "our DFT code", "energy_above_hull_meV_per_atom": 0, "magnetic_order": "antiferromagnetic"}, "notes_on_the_results": {"notes": ["The highest energy at which Ba 5p holds most of the states is −11.85 eV, and the next band begins 7.70 eV above that.", "The remaining notes are on the crystal's structure and ground state.", "The ground state's moments on americium are the spins alone, without the orbital moments that spin–orbit coupling brings. The real moments on americium, and their order, may be quite different, or they may vanish."]}, "run_times": {"this_property": ["Our DFT code, r²SCAN single point with density of states, 2 runs (20 atoms, 5×5×5 k-mesh, 11×11×11 k-mesh for the density of states, spin-polarised): 98 s to 2.2 min each on 16 vCPUs.", "Of these, the runs added for the analysis of the shells (methods run: r²SCAN) used 26 vCPU-minutes.", "Of these, the runs added for the analysis of the band edges (methods run: r²SCAN) used 35 vCPU-minutes.", "A calculation may also rest on runs that weren't added for it."]}}